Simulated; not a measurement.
{"formula": "CdSe", "space_group": "P6_3mc", "property": "the band gap in LAK, TASK, mTASK or HLE17, semilocal stand-ins for a hybrid", "method": {"name": "a meta-GGA made for gaps, starting from the crystal as relaxed in r²SCAN+rVV10", "program": "VASP 6.6.1", "settings": {"functional": "mTASK"}, "run_in": "mTASK", "in_general": "Each meta-GGA is self-consistent on the ground state's structure and magnetic order, without spin–orbit coupling. In our tests against measured gaps, mean errors for s–p semiconductors and wide-gap insulators were: TASK +0.1 and −0.5 eV, mTASK +0.4 and +0.5, LAK −0.2 and −2.4, HLE17 −0.3 and −1.7, and r²SCAN −0.6 and −2.5. All were low for oxides with empty d shells, and TASK averaged −0.7 in oxides and fluorides. VASP gives the levels, and our own scripts find the band edges. Any check in GPAW calls Libxc through a wrapper of our own for LAK and HLE17, and makes some of its PAW files afresh."}, "values": {"band_gap_in_mTASK_in_eV": 2.4, "excess_of_the_least_direct_gap_over_the_band_gap_in_mTASK_in_eV": 0}, "structure": {"cell": {"a": 4.317, "c": 7.041}, "sites": [["Cd", "2b", "1/3", "2/3", 0], ["Se", "2b", "1/3", "2/3", 0.3759]], "relaxed_in": "r²SCAN+rVV10", "starting_structure": "a measured one from the Crystallography Open Database"}, "notes_on_the_results": {"notes": ["Band gap in mTASK, by VASP, on the structure that r²SCAN+rVV10 gave: 2.40 eV, direct, at Γ.", "Band gap in r²SCAN+rVV10 itself, by our DFT code in the ground state: 1.09 eV, direct, at Γ."]}, "run_times": {"this_calculation": ["VASP, mTASK ground state and band-edge search (4 atoms, 108 k-points): 1.9 min on 16 vCPUs (AMD EPYC)."]}}